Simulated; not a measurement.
{"series": "dissociative adsorption, as the face changes (reaction: C₃H₈(g) → CH(CH₃)₂* + H*; crystal: 4H-SiC; cover of the other sites: H)", "what_changes": "the face", "about": "These values are gathered from the members' own records, and the series may have further members that aren't given here. A pair of members is compared in the methods that have both. The methods disagree on it if two put it in opposite orders, each by more than any stated margin, and it's otherwise too close to tell if one is within that margin. Signs are counted likewise. A percentage is null where the mean size is within the margin. Agreement between methods doesn't show that they're right.", "quantities": [{"quantity": "the barrier from the lowest earlier minimum on the surface to the saddle, in eV", "methods_and_checks": ["Plane-wave PAW DFT on slabs in the DFT code, with no zero-point terms. A learned potential proposed the structures, r²SCAN+rVV10 converged them, and any other method is a single point on those. This sort of step missed our check against measurements. Against 3 measured activation energies of hydrides' and HCl's sticking on Si(001) and Ge(001), with zero-point terms added and the lowest of our mechanisms for each, r²SCAN+rVV10 was off by 0.33 eV on average (98% of their mean size), and too low in each. On the same structures the error was 0.26 eV (77%) in HSE06-D3(BJ), 0.21 eV (62%) in rev-vdW-DF2, 0.19 eV (57%) in RPBE. An apparent activation energy of sticking is only a rough measure of the saddle's energy from the gas. RPBE has no dispersion term, so can put a state that dispersion binds, as it does a large adsorbed molecule, far too high. The methods' agreement is therefore also counted without it."], "members": [{"member": "(000-1) with bilayer steps, at two neighbouring atoms of a step's edge (bare Si and bare Si)", "note": "Its own record lists a doubt. The program warned of one of its states in rev-vdW-DF2 and RPBE.", "r²SCAN+rVV10": 1.0, "HSE06-D3(BJ)": 0.93, "rev-vdW-DF2": 0.77, "RPBE": 1.3, "ωB97M-V": 0.8}, {"member": "(000-1), at two neighbouring top atoms (bare C and bare C)", "note": "Only a part of the step has a saddle."}, {"member": "(0001) with bilayer steps, at two neighbouring atoms of a step's edge (bare C and bare C)", "note": "Only a part of the step has a saddle."}, {"member": "(0001), at two neighbouring top atoms (bare Si and bare Si)", "note": "Its own record lists a doubt.", "r²SCAN+rVV10": 0.65, "HSE06-D3(BJ)": 0.68, "rev-vdW-DF2": 0.62, "RPBE": 0.85}, {"member": "(11-20), at two bonded surface atoms (bare Si and bare C)", "note": "Its own record lists a doubt.", "r²SCAN+rVV10": 1.35, "HSE06-D3(BJ)": 1.32, "rev-vdW-DF2": 1.36, "RPBE": 1.56, "ωB97M-V": 1.51}], "agreement": {"margin": 0.03, "all methods but RPBE": {"on_each_member's_sign": {"agree": 3, "disagree": 0}, "on_each_pair's_order": {"agree": 3, "disagree": 0}}, "all methods": {"on_each_member's_sign": {"agree": 3, "disagree": 0}, "on_each_pair's_order": {"agree": 3, "disagree": 0}}, "HSE06-D3(BJ) against r²SCAN+rVV10": {"on_each_member's_sign": {"agree": 3, "disagree": 0}, "on_each_pair's_order": {"agree": 3, "disagree": 0}, "mean_difference": -0.0233, "mean_absolute_difference_as_percent_of_the_mean_size": 4.3, "mean_absolute_difference_in_changes_between_members_as_percent_of_their_mean_size": 14.3}, "rev-vdW-DF2 against r²SCAN+rVV10": {"on_each_member's_sign": {"agree": 3, "disagree": 0}, "on_each_pair's_order": {"agree": 3, "disagree": 0}, "mean_difference": -0.0833, "mean_absolute_difference_as_percent_of_the_mean_size": 9.0, "mean_absolute_difference_in_changes_between_members_as_percent_of_their_mean_size": 34.3}, "ωB97M-V against r²SCAN+rVV10": {"on_each_member's_sign": {"agree": 2, "disagree": 0}, "on_each_pair's_order": {"agree": 1, "disagree": 0}, "mean_difference": -0.02, "mean_absolute_difference_as_percent_of_the_mean_size": 15.3, "mean_absolute_difference_in_changes_between_members_as_percent_of_their_mean_size": 102.9}, "RPBE against r²SCAN+rVV10": {"on_each_member's_sign": {"agree": 3, "disagree": 0}, "on_each_pair's_order": {"agree": 3, "disagree": 0}, "mean_difference": 0.237, "mean_absolute_difference_as_percent_of_the_mean_size": 23.7, "mean_absolute_difference_in_changes_between_members_as_percent_of_their_mean_size": 14.3}}}, {"quantity": "the largest rise on the whole way from the reactants to the products, any desorption included, in eV", "methods_and_checks": ["Plane-wave PAW DFT on slabs in the DFT code, with no zero-point terms. A learned potential proposed the structures, r²SCAN+rVV10 converged them, and any other method is a single point on those. This sort of step missed our check against measurements. Against 3 measured activation energies of hydrides' and HCl's sticking on Si(001) and Ge(001), with zero-point terms added and the lowest of our mechanisms for each, r²SCAN+rVV10 was off by 0.33 eV on average (98% of their mean size), and too low in each. On the same structures the error was 0.26 eV (77%) in HSE06-D3(BJ), 0.21 eV (62%) in rev-vdW-DF2, 0.19 eV (57%) in RPBE. An apparent activation energy of sticking is only a rough measure of the saddle's energy from the gas. RPBE has no dispersion term, so can put a state that dispersion binds, as it does a large adsorbed molecule, far too high. The methods' agreement is therefore also counted without it."], "members": [{"member": "(000-1) with bilayer steps, at two neighbouring atoms of a step's edge (bare Si and bare Si)", "note": "Its own record lists a doubt. The program warned of one of its states in rev-vdW-DF2 and RPBE.", "r²SCAN+rVV10": 1.0, "HSE06-D3(BJ)": 0.93, "rev-vdW-DF2": 0.77, "RPBE": 1.47, "ωB97M-V": 0.8}, {"member": "(000-1), at two neighbouring top atoms (bare C and bare C)", "note": "Its own record lists a doubt.", "r²SCAN+rVV10": 0.44, "HSE06-D3(BJ)": 0.48, "rev-vdW-DF2": 0.37, "RPBE": 0.74}, {"member": "(0001) with bilayer steps, at two neighbouring atoms of a step's edge (bare C and bare C)", "note": "Its own record lists a doubt.", "r²SCAN+rVV10": 0.58, "HSE06-D3(BJ)": 0.6, "rev-vdW-DF2": 0.54, "RPBE": 1.03}, {"member": "(0001), at two neighbouring top atoms (bare Si and bare Si)", "note": "Its own record lists a doubt.", "r²SCAN+rVV10": 0.65, "HSE06-D3(BJ)": 0.68, "rev-vdW-DF2": 0.62, "RPBE": 0.98}, {"member": "(11-20), at two bonded surface atoms (bare Si and bare C)", "note": "Its own record lists a doubt.", "r²SCAN+rVV10": 1.35, "HSE06-D3(BJ)": 1.32, "rev-vdW-DF2": 1.36, "RPBE": 1.81, "ωB97M-V": 1.51}], "agreement": {"margin": 0.03, "all methods but RPBE": {"on_each_member's_sign": {"agree": 5, "disagree": 0}, "on_each_pair's_order": {"agree": 10, "disagree": 0}}, "all methods": {"on_each_member's_sign": {"agree": 5, "disagree": 0}, "on_each_pair's_order": {"agree": 9, "disagree": 1}}, "HSE06-D3(BJ) against r²SCAN+rVV10": {"on_each_member's_sign": {"agree": 5, "disagree": 0}, "on_each_pair's_order": {"agree": 10, "disagree": 0}, "mean_difference": -0.002, "mean_absolute_difference_as_percent_of_the_mean_size": 4.7, "mean_absolute_difference_in_changes_between_members_as_percent_of_their_mean_size": 12.5}, "rev-vdW-DF2 against r²SCAN+rVV10": {"on_each_member's_sign": {"agree": 5, "disagree": 0}, "on_each_pair's_order": {"agree": 10, "disagree": 0}, "mean_difference": -0.072, "mean_absolute_difference_as_percent_of_the_mean_size": 9.5, "mean_absolute_difference_in_changes_between_members_as_percent_of_their_mean_size": 23.2}, "ωB97M-V against r²SCAN+rVV10": {"on_each_member's_sign": {"agree": 2, "disagree": 0}, "on_each_pair's_order": {"agree": 1, "disagree": 0}, "mean_difference": -0.02, "mean_absolute_difference_as_percent_of_the_mean_size": 15.3, "mean_absolute_difference_in_changes_between_members_as_percent_of_their_mean_size": 102.9}, "RPBE against r²SCAN+rVV10": {"on_each_member's_sign": {"agree": 5, "disagree": 0}, "on_each_pair's_order": {"agree": 9, "disagree": 1}, "mean_difference": 0.402, "mean_absolute_difference_as_percent_of_the_mean_size": 50.0, "mean_absolute_difference_in_changes_between_members_as_percent_of_their_mean_size": 21.0}}}, {"quantity": "the saddle's energy from the gas, in eV", "methods_and_checks": ["Plane-wave PAW DFT on slabs in the DFT code, with no zero-point terms. A learned potential proposed the structures, r²SCAN+rVV10 converged them, and any other method is a single point on those. This sort of step missed our check against measurements. Against 3 measured activation energies of hydrides' and HCl's sticking on Si(001) and Ge(001), with zero-point terms added and the lowest of our mechanisms for each, r²SCAN+rVV10 was off by 0.33 eV on average (98% of their mean size), and too low in each. On the same structures the error was 0.26 eV (77%) in HSE06-D3(BJ), 0.21 eV (62%) in rev-vdW-DF2, 0.19 eV (57%) in RPBE. An apparent activation energy of sticking is only a rough measure of the saddle's energy from the gas. RPBE has no dispersion term, so can put a state that dispersion binds, as it does a large adsorbed molecule, far too high. The methods' agreement is therefore also counted without it."], "members": [{"member": "(000-1) with bilayer steps, at two neighbouring atoms of a step's edge (bare Si and bare Si)", "note": "Its own record lists a doubt. The program warned of one of its states in RPBE.", "r²SCAN+rVV10": 0.7, "HSE06-D3(BJ)": 0.54, "rev-vdW-DF2": 0.46, "RPBE": 1.47, "ωB97M-V": 0.44}, {"member": "(000-1), at two neighbouring top atoms (bare C and bare C)", "note": "Only a part of the step has a saddle."}, {"member": "(0001) with bilayer steps, at two neighbouring atoms of a step's edge (bare C and bare C)", "note": "Only a part of the step has a saddle."}, {"member": "(0001), at two neighbouring top atoms (bare Si and bare Si)", "note": "Its own record lists a doubt.", "r²SCAN+rVV10": 0.41, "HSE06-D3(BJ)": 0.36, "rev-vdW-DF2": 0.37, "RPBE": 0.98}, {"member": "(11-20), at two bonded surface atoms (bare Si and bare C)", "note": "Its own record lists a doubt.", "r²SCAN+rVV10": 0.92, "HSE06-D3(BJ)": 0.83, "rev-vdW-DF2": 0.97, "RPBE": 1.81, "ωB97M-V": 1.01}], "agreement": {"margin": 0.03, "all methods but RPBE": {"on_each_member's_sign": {"agree": 3, "disagree": 0}, "on_each_pair's_order": {"agree": 3, "disagree": 0}}, "all methods": {"on_each_member's_sign": {"agree": 3, "disagree": 0}, "on_each_pair's_order": {"agree": 3, "disagree": 0}}, "HSE06-D3(BJ) against r²SCAN+rVV10": {"on_each_member's_sign": {"agree": 3, "disagree": 0}, "on_each_pair's_order": {"agree": 3, "disagree": 0}, "mean_difference": -0.1, "mean_absolute_difference_as_percent_of_the_mean_size": 14.8, "mean_absolute_difference_in_changes_between_members_as_percent_of_their_mean_size": 21.6}, "rev-vdW-DF2 against r²SCAN+rVV10": {"on_each_member's_sign": {"agree": 3, "disagree": 0}, "on_each_pair's_order": {"agree": 3, "disagree": 0}, "mean_difference": -0.0767, "mean_absolute_difference_as_percent_of_the_mean_size": 16.3, "mean_absolute_difference_in_changes_between_members_as_percent_of_their_mean_size": 56.9}, "ωB97M-V against r²SCAN+rVV10": {"on_each_member's_sign": {"agree": 2, "disagree": 0}, "on_each_pair's_order": {"agree": 1, "disagree": 0}, "mean_difference": -0.085, "mean_absolute_difference_as_percent_of_the_mean_size": 21.6, "mean_absolute_difference_in_changes_between_members_as_percent_of_their_mean_size": 159.1}, "RPBE against r²SCAN+rVV10": {"on_each_member's_sign": {"agree": 3, "disagree": 0}, "on_each_pair's_order": {"agree": 3, "disagree": 0}, "mean_difference": 0.743, "mean_absolute_difference_as_percent_of_the_mean_size": 109.9, "mean_absolute_difference_in_changes_between_members_as_percent_of_their_mean_size": 62.7}}}, {"quantity": "the adsorption energy, in eV", "methods_and_checks": ["Plane-wave PAW DFT on slabs in the DFT code, with no zero-point terms. A learned potential proposed the structures, r²SCAN+rVV10 converged them, and any other method is a single point on those. This sort of step missed our check against measurements. Against 3 measured activation energies of hydrides' and HCl's sticking on Si(001) and Ge(001), with zero-point terms added and the lowest of our mechanisms for each, r²SCAN+rVV10 was off by 0.33 eV on average (98% of their mean size), and too low in each. On the same structures the error was 0.26 eV (77%) in HSE06-D3(BJ), 0.21 eV (62%) in rev-vdW-DF2, 0.19 eV (57%) in RPBE. An apparent activation energy of sticking is only a rough measure of the saddle's energy from the gas. RPBE has no dispersion term, so can put a state that dispersion binds, as it does a large adsorbed molecule, far too high. The methods' agreement is therefore also counted without it."], "members": [{"member": "(000-1) with bilayer steps, at two neighbouring atoms of a step's edge (bare Si and bare Si)", "note": "Its own record lists a doubt. The program warned of one of its states in rev-vdW-DF2 and RPBE.", "r²SCAN+rVV10": -0.31, "HSE06-D3(BJ)": -0.39, "rev-vdW-DF2": -0.31, "RPBE": 0.17, "ωB97M-V": -0.36}, {"member": "(000-1), at two neighbouring top atoms (bare C and bare C)", "note": "Its own record lists a doubt.", "r²SCAN+rVV10": -0.32, "HSE06-D3(BJ)": -0.4, "rev-vdW-DF2": -0.31, "RPBE": 0.18}, {"member": "(0001) with bilayer steps, at two neighbouring atoms of a step's edge (bare C and bare C)", "note": "Its own record lists a doubt.", "r²SCAN+rVV10": -0.26, "HSE06-D3(BJ)": -0.33, "rev-vdW-DF2": -0.27, "RPBE": 0.16}, {"member": "(0001), at two neighbouring top atoms (bare Si and bare Si)", "note": "Its own record lists a doubt.", "r²SCAN+rVV10": -0.24, "HSE06-D3(BJ)": -0.32, "rev-vdW-DF2": -0.25, "RPBE": 0.13}, {"member": "(11-20), at two bonded surface atoms (bare Si and bare C)", "note": "Its own record lists a doubt.", "r²SCAN+rVV10": -0.42, "HSE06-D3(BJ)": -0.49, "rev-vdW-DF2": -0.4, "RPBE": 0.25, "ωB97M-V": -0.49}], "agreement": {"margin": 0.03, "all methods but RPBE": {"on_each_member's_sign": {"agree": 5, "disagree": 0}, "on_each_pair's_order": {"agree": 8, "disagree": 0, "too_close_to_tell": 2}}, "all methods": {"on_each_member's_sign": {"agree": 0, "disagree": 5}, "on_each_pair's_order": {"agree": 0, "disagree": 6, "too_close_to_tell": 4}}, "HSE06-D3(BJ) against r²SCAN+rVV10": {"on_each_member's_sign": {"agree": 5, "disagree": 0}, "on_each_pair's_order": {"agree": 8, "disagree": 0, "too_close_to_tell": 2}, "mean_difference": -0.076, "mean_absolute_difference_as_percent_of_the_mean_size": 24.5, "mean_absolute_difference_in_changes_between_members_as_percent_of_their_mean_size": 7.1}, "rev-vdW-DF2 against r²SCAN+rVV10": {"on_each_member's_sign": {"agree": 5, "disagree": 0}, "on_each_pair's_order": {"agree": 8, "disagree": 0, "too_close_to_tell": 2}, "mean_difference": 0.002, "mean_absolute_difference_as_percent_of_the_mean_size": 3.2, "mean_absolute_difference_in_changes_between_members_as_percent_of_their_mean_size": 19.0}, "ωB97M-V against r²SCAN+rVV10": {"on_each_member's_sign": {"agree": 2, "disagree": 0}, "on_each_pair's_order": {"agree": 1, "disagree": 0}, "mean_difference": -0.06, "mean_absolute_difference_as_percent_of_the_mean_size": 16.4, "mean_absolute_difference_in_changes_between_members_as_percent_of_their_mean_size": 18.2}, "RPBE against r²SCAN+rVV10": {"on_each_member's_sign": {"agree": 0, "disagree": 5}, "on_each_pair's_order": {"agree": 0, "disagree": 6, "too_close_to_tell": 4}, "mean_difference": 0.488, "mean_absolute_difference_as_percent_of_the_mean_size": 157.4, "mean_absolute_difference_in_changes_between_members_as_percent_of_their_mean_size": 161.9}}}, {"quantity": "the reaction energy, in eV", "methods_and_checks": ["Plane-wave PAW DFT on slabs in the DFT code, with no zero-point terms. A learned potential proposed the structures, r²SCAN+rVV10 converged them, and any other method is a single point on those. This sort of step missed our check against measurements. Against 3 measured activation energies of hydrides' and HCl's sticking on Si(001) and Ge(001), with zero-point terms added and the lowest of our mechanisms for each, r²SCAN+rVV10 was off by 0.33 eV on average (98% of their mean size), and too low in each. On the same structures the error was 0.26 eV (77%) in HSE06-D3(BJ), 0.21 eV (62%) in rev-vdW-DF2, 0.19 eV (57%) in RPBE. An apparent activation energy of sticking is only a rough measure of the saddle's energy from the gas. RPBE has no dispersion term, so can put a state that dispersion binds, as it does a large adsorbed molecule, far too high. The methods' agreement is therefore also counted without it."], "members": [{"member": "(000-1) with bilayer steps, at two neighbouring atoms of a step's edge (bare Si and bare Si)", "note": "Its own record lists a doubt. The program warned of one of its states in RPBE.", "r²SCAN+rVV10": -2.43, "HSE06-D3(BJ)": -2.66, "rev-vdW-DF2": -2.42, "RPBE": -1.39, "ωB97M-V": -3.0}, {"member": "(000-1), at two neighbouring top atoms (bare C and bare C)", "note": "Its own record lists a doubt.", "r²SCAN+rVV10": -2.92, "HSE06-D3(BJ)": -3.23, "rev-vdW-DF2": -3.08, "RPBE": -1.95}, {"member": "(0001) with bilayer steps, at two neighbouring atoms of a step's edge (bare C and bare C)", "note": "Its own record lists a doubt.", "r²SCAN+rVV10": -2.36, "HSE06-D3(BJ)": -2.72, "rev-vdW-DF2": -2.55, "RPBE": -1.38}, {"member": "(0001), at two neighbouring top atoms (bare Si and bare Si)", "note": "Its own record lists a doubt.", "r²SCAN+rVV10": -2.36, "HSE06-D3(BJ)": -2.64, "rev-vdW-DF2": -2.37, "RPBE": -1.32}, {"member": "(11-20), at two bonded surface atoms (bare Si and bare C)", "note": "Its own record lists a doubt.", "r²SCAN+rVV10": -2.46, "HSE06-D3(BJ)": -2.59, "rev-vdW-DF2": -2.3, "RPBE": -1.31, "ωB97M-V": -2.64}], "agreement": {"margin": 0.03, "all methods but RPBE": {"on_each_member's_sign": {"agree": 5, "disagree": 0}, "on_each_pair's_order": {"agree": 4, "disagree": 3, "too_close_to_tell": 3}}, "all methods": {"on_each_member's_sign": {"agree": 5, "disagree": 0}, "on_each_pair's_order": {"agree": 4, "disagree": 3, "too_close_to_tell": 3}}, "HSE06-D3(BJ) against r²SCAN+rVV10": {"on_each_member's_sign": {"agree": 5, "disagree": 0}, "on_each_pair's_order": {"agree": 4, "disagree": 3, "too_close_to_tell": 3}, "mean_difference": -0.262, "mean_absolute_difference_as_percent_of_the_mean_size": 10.5, "mean_absolute_difference_in_changes_between_members_as_percent_of_their_mean_size": 44.3}, "rev-vdW-DF2 against r²SCAN+rVV10": {"on_each_member's_sign": {"agree": 5, "disagree": 0}, "on_each_pair's_order": {"agree": 5, "disagree": 3, "too_close_to_tell": 2}, "mean_difference": -0.038, "mean_absolute_difference_as_percent_of_the_mean_size": 4.2, "mean_absolute_difference_in_changes_between_members_as_percent_of_their_mean_size": 71.3}, "ωB97M-V against r²SCAN+rVV10": {"on_each_member's_sign": {"agree": 2, "disagree": 0}, "on_each_pair's_order": {"agree": 0, "disagree": 0, "too_close_to_tell": 1}, "mean_difference": -0.375, "mean_absolute_difference_as_percent_of_the_mean_size": 15.3, "mean_absolute_difference_in_changes_between_members_as_percent_of_their_mean_size": null}, "RPBE against r²SCAN+rVV10": {"on_each_member's_sign": {"agree": 5, "disagree": 0}, "on_each_pair's_order": {"agree": 5, "disagree": 1, "too_close_to_tell": 4}, "mean_difference": 1.04, "mean_absolute_difference_as_percent_of_the_mean_size": 41.3, "mean_absolute_difference_in_changes_between_members_as_percent_of_their_mean_size": 34.4}}}]}